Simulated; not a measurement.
{"material": "amorphous SiO₂/largely crystalline HfO₂ with an oxide layer of 50% Dy and 50% Nb", "family": "dipole layers between amorphous silica and largely crystalline hafnia", "design": {"dopant": "Dy", "codopant": "Nb", "share": 50}, "added_cations_1e14_per_cm2": {"Dy": 3.63, "Nb": 3.63}, "method": "Learned potentials made this structure. NEP89 quenched the two films, and PET-MAD relaxed them, and then, with every mass set to 25 u, melted the middle of the stack at 5000 K, held it at 3200 K for 4.5 ps, cooled it to 1400 K in 9 ps and then to 100 K, and relaxed it. r²SCAN in our DFT code at 500 eV (PAW, Γ point, dipole correction) then relaxed it for up to 12 steps, towards 0.12 eV/Å. Atoms tagged 0 stayed where the potentials put them, and those tagged 2 moved as one body. The undoped stacks' and crystalline oxides' values were calculated beforehand in our DFT code, with the same PAW files. A threshold shift is the vacuum step of a blank, which is the same stack with a layer of HfO₂, less this stack's. The learned potential is poor for open 4f shells, so it melted Y in place of Dy, and only the DFT relaxation tells the two apart. There Dy is trivalent, with its 4f electrons held in the core, so their levels are left out of the gap.", "check_against_measurements": "This method missed its check: for six elements, differences between mean shifts were 0.32 V off, where 0.25 was allowed and predicting no change gives 0.44. That supports a large change's direction, and not its size. The other quantities are unchecked. Measured with Dy alone, in other stacks: about −0.25 V from a 1 nm cap, of which an unknown share reached the interface (Van Elshocht et al., Journal of Vacuum Science and Technology B 27, 209, 2009). No measured shift was compared for Nb.", "limits": "There is no silicon channel, gate metal or fixed charge, and the layer was put at the interface by hand. The potentials have no explicit long-range electrostatics. PET-MAD's energies favour large dipoles more than r²SCAN's do, so it probably exaggerates differences between layers. The slab's free faces can set its gap. The melt's height is fixed by an assumed volume for each oxide, which the added thickness mostly repeats.", "note": "This is one small glass. Its step scatters from glass to glass by 0.6 to 1.2 V, depending on the layer, so only the mean of many is a prediction. A state's shares are as our DFT code divides it among the atoms, and another division would give other shares.", "caution": "Some of these results are doubtful; see the notes after them.", "zero_of_the_shifts": "The blank only adds HfO₂ to HfO₂, which should shift nothing, yet its vacuum step lies 0.26 ± 0.05 V from that of the stack with no layer, for an unknown cause. So the zero of these shifts is unsure by about that much, and those from the blank were mostly more negative than the measured ones.", "threshold_shift_of_all_cells_V": {"mean": -0.308, "standard_error": 0.074, "cells": 126, "mean_from_the_stack_with_no_layer": -0.041}, "r2SCAN": {"vacuum_step_hafnia_less_silica_eV": -0.192, "slab_gap_eV": 2.831, "highest_filled_state_shares": {"O": 0.96, "Si": 0.0, "Hf": 0.04, "Dy": 0.0, "Nb": 0.0}, "lowest_empty_state_shares": {"O": 0.32, "Si": 0.0, "Hf": 0.05, "Dy": 0.01, "Nb": 0.61}, "threshold_shift_V": -0.355, "largest_force_left_eV_per_angstrom": 0.074, "dopants": {"Dy": {"effective_coordination_number": 5.86, "oxygen_bond_angstrom": 2.303, "share_of_its_oxygens_on_Si": 0.2, "share_of_its_oxygens_on_Hf": 0.75}, "Nb": {"effective_coordination_number": 5.55, "oxygen_bond_angstrom": 1.987, "share_of_its_oxygens_on_Si": 0.24, "share_of_its_oxygens_on_Hf": 0.62}}, "Si_O_Si_bridges": 44, "oxygens_on_one_Si": 8, "O_O_bonds": 0}, "structure_from_the_learned_potentials": {"cell_angstrom": [10.5, 10.5, 29.0], "elements": "O O Si Si O O O O O Si O O O Si Si Si O O Si O Si O O Si O Si O Si O O O O O O O Si Si O Si O Si Si Si O O O Si Si O Si O O O O Si O O Si O O O O O O Si O O O O O Si O Hf O O O O Hf Hf Hf O O O O O Hf O Hf O Hf O O O O Hf Hf O O Hf O O O Hf Hf Hf O O O O Hf O O Hf O O Hf Hf O O O O O O O O Hf O Hf O O O O Hf O O O Hf Hf O Hf O O Hf O O O O O O O O Dy Nb Dy O Nb O Dy Nb O O O O O O Nb O Dy", "tags": "010111000101001111101011001110110110000000100001010000011011101101010011221212221111212121112222121211121222112221121122122111121112122122211212111111111111111111111111", "positions_angstrom": [[4.548, 9.423, 6.077], [9.709, 3.449, 9.222], [1.286, 8.733, 8.686], [0.726, 2.874, 9.337], [10.13, 9.168, 15.024], [3.912, 1.716, 10.856], [8.358, 1.677, 8.248], [8.595, 7.397, 7.541], [8.01, 4.345, 7.353], [4.171, 5.516, 9.828], [7.079, 8.586, 5.588], [1.054, 2.009, 10.683], [4.397, 6.359, 8.464], [4.321, 5.8, 6.968], [6.164, 7.128, 11.152], [5.007, 8.938, 13.171], [8.958, 8.954, 9.777], [3.763, 2.062, 13.518], [9.396, 6.267, 11.54], [0.946, 1.65, 8.23], [8.274, 7.583, 9.146], [2.76, 8.645, 7.999], [5.977, 1.561, 9.478], [3.789, 1.003, 12.299], [8.089, 6.135, 5.362], [7.242, 4.876, 6.008], [6.738, 7.683, 9.712], [4.532, 2.334, 9.506], [3.605, 8.674, 13.986], [6.336, 0.711, 5.106], [5.114, 8.178, 11.758], [2.743, 6.167, 10.27], [6.229, 2.314, 7.145], [8.43, 4.132, 14.924], [1.065, 5.945, 17.765], [0.662, 1.818, 6.619], [0.393, 9.435, 6.012], [3.767, 2.085, 8.079], [6.037, 2.273, 5.547], [2.039, 2.406, 6.043], [8.977, 3.139, 7.816], [6.831, 1.205, 8.146], [1.194, 0.38, 11.04], [0.237, 0.528, 5.713], [6.647, 10.227, 7.524], [4.456, 2.57, 5.406], [3.451, 2.866, 6.662], [9.177, 9.285, 11.35], [1.895, 8.942, 5.57], [1.224, 5.906, 9.77], [9.952, 2.892, 6.534], [6.951, 3.549, 5.036], [3.434, 4.455, 6.944], [9.718, 8.455, 5.418], [8.378, 7.651, 5.954], [4.37, 3.929, 9.648], [1.442, 4.358, 9.145], [3.227, 8.516, 6.425], [10.246, 10.467, 11.626], [0.424, 5.754, 11.166], [2.33, 0.278, 12.174], [3.613, 6.975, 6.097], [3.866, 2.22, 16.282], [5.306, 5.8, 10.906], [6.135, 9.835, 6.027], [8.784, 6.301, 10.024], [0.512, 7.299, 8.863], [9.652, 7.841, 12.104], [0.296, 9.447, 7.625], [5.799, 5.492, 6.402], [2.969, 1.959, 14.93], [1.488, 9.729, 9.94], [1.332, 0.336, 22.434], [5.166, 9.09, 21.955], [6.787, 2.219, 15.839], [10.463, 0.34, 23.907], [7.737, 7.023, 17.446], [9.169, 2.085, 23.535], [1.331, 7.336, 22.433], [9.169, 9.084, 23.537], [1.969, 3.228, 14.849], [9.119, 5.898, 19.484], [6.468, 0.207, 20.357], [6.182, 9.147, 17.93], [5.212, 7.339, 23.913], [8.593, 2.959, 16.685], [8.023, 0.335, 23.963], [7.27, 5.79, 19.002], [2.443, 2.086, 22.151], [0.522, 5.704, 19.756], [2.483, 10.183, 17.416], [4.893, 10.209, 15.911], [10.464, 7.338, 23.908], [8.023, 3.836, 23.962], [3.916, 9.084, 23.538], [6.58, 7.336, 22.44], [7.219, 4.133, 17.701], [10.416, 5.592, 21.95], [3.519, 1.444, 18.291], [7.691, 2.086, 22.151], [2.155, 7.737, 16.387], [8.674, 0.958, 17.142], [4.403, 4.807, 20.04], [1.331, 3.836, 22.434], [5.269, 9.063, 19.733], [8.023, 7.335, 23.964], [5.212, 0.338, 23.912], [7.692, 5.587, 22.15], [4.975, 10.494, 12.705], [6.723, 2.093, 19.777], [7.694, 9.085, 22.151], [5.212, 3.838, 23.914], [3.915, 5.585, 23.54], [2.757, 5.613, 19.383], [8.635, 2.103, 19.554], [3.916, 2.084, 23.54], [8.413, 8.744, 14.037], [6.334, 7.281, 20.216], [10.417, 9.09, 21.951], [5.165, 5.59, 21.956], [3.562, 8.026, 18.966], [10.463, 3.837, 23.906], [2.771, 3.837, 23.962], [5.7, 1.492, 18.169], [7.626, 9.351, 15.833], [0.122, 2.224, 19.626], [6.458, 4.082, 20.299], [6.581, 0.335, 22.44], [5.095, 5.621, 18.345], [0.25, 9.002, 17.921], [0.369, 5.254, 15.417], [2.771, 0.335, 23.962], [1.751, 9.239, 19.244], [10.416, 2.091, 21.949], [2.445, 9.086, 22.147], [1.041, 0.441, 20.132], [9.168, 5.586, 23.536], [6.58, 3.836, 22.44], [5.165, 2.091, 21.956], [1.25, 3.992, 16.738], [5.974, 4.267, 13.84], [2.77, 7.336, 23.961], [6.711, 0.452, 16.73], [2.444, 5.586, 22.149], [10.113, 3.666, 17.992], [4.534, 7.676, 16.511], [1.592, 2.156, 17.993], [9.059, 5.108, 12.642], [2.26, 0.474, 15.064], [3.711, 10.452, 19.62], [6.237, 6.016, 15.529], [10.435, 3.849, 13.935], [7.348, 5.388, 13.947], [5.422, 4.0, 16.234], [3.22, 4.866, 16.703], [6.468, 7.814, 16.315], [7.945, 9.67, 12.291], [10.3, 7.292, 16.395], [3.319, 9.277, 15.783], [1.05, 3.822, 20.35], [8.504, 6.961, 14.828], [7.272, 6.696, 12.273], [6.213, 8.428, 14.147], [10.3, 2.437, 15.647], [4.001, 3.0, 19.476], [3.16, 6.532, 17.653], [1.176, 7.514, 20.288], [0.276, 0.242, 16.434]]}, "structure_after_r2SCAN": {"cell_angstrom": [10.5, 10.5, 29.0], "elements": "O O Si Si O O O O O Si O O O Si Si Si O O Si O Si O O Si O Si O Si O O O O O O O Si Si O Si O Si Si Si O O O Si Si O Si O O O O Si O O Si O O O O O O Si O O O O O Si O Hf O O O O Hf Hf Hf O O O O O Hf O Hf O Hf O O O O Hf Hf O O Hf O O O Hf Hf Hf O O O O Hf O O Hf O O Hf Hf O O O O O O O O Hf O Hf O O O O Hf O O O Hf Hf O Hf O O Hf O O O O O O O O Dy Nb Dy O Nb O Dy Nb O O O O O O Nb O Dy", "tags": "010111000101001111101011001110110110000000100001010000011011101101010011221212221111212121112222121211121222112221121122122111121112122122211212111111111111111111111111", "positions_angstrom": [[4.548, 9.423, 6.077], [9.699, 3.467, 9.214], [1.286, 8.733, 8.686], [0.718, 2.898, 9.314], [9.742, 9.616, 14.916], [3.818, 1.868, 10.799], [8.358, 1.677, 8.248], [8.595, 7.397, 7.541], [8.01, 4.345, 7.353], [4.176, 5.556, 9.844], [7.079, 8.586, 5.588], [1.032, 2.053, 10.649], [4.397, 6.359, 8.464], [4.321, 5.8, 6.968], [5.972, 7.418, 11.121], [4.702, 9.207, 13.072], [8.884, 9.06, 9.665], [3.499, 2.369, 13.413], [9.337, 6.41, 11.442], [0.946, 1.65, 8.23], [8.155, 7.694, 9.108], [2.76, 8.645, 7.999], [5.965, 1.562, 9.473], [3.638, 1.244, 12.269], [8.089, 6.135, 5.362], [7.242, 4.876, 6.008], [6.617, 7.87, 9.665], [4.55, 2.389, 9.483], [3.283, 9.016, 13.856], [6.336, 0.711, 5.106], [4.84, 8.45, 11.64], [2.713, 6.135, 10.282], [6.229, 2.314, 7.145], [8.141, 4.56, 14.898], [0.71, 6.421, 17.655], [0.662, 1.818, 6.619], [0.393, 9.435, 6.012], [3.767, 2.085, 8.079], [6.037, 2.273, 5.547], [2.039, 2.406, 6.043], [8.977, 3.139, 7.816], [6.831, 1.205, 8.146], [1.147, 0.428, 10.991], [0.237, 0.528, 5.713], [6.647, 10.227, 7.524], [4.456, 2.57, 5.406], [3.451, 2.866, 6.662], [9.089, 9.4, 11.242], [1.895, 8.942, 5.57], [1.2, 5.914, 9.754], [9.952, 2.892, 6.534], [6.951, 3.549, 5.036], [3.434, 4.455, 6.944], [9.718, 8.455, 5.418], [8.378, 7.651, 5.954], [4.512, 3.996, 9.61], [1.422, 4.381, 9.104], [3.227, 8.516, 6.425], [10.177, 10.555, 11.516], [0.32, 5.775, 11.11], [2.262, 0.385, 12.136], [3.613, 6.975, 6.097], [3.502, 2.637, 16.156], [5.246, 5.996, 10.929], [6.135, 9.835, 6.027], [8.638, 6.41, 9.981], [0.512, 7.299, 8.863], [9.578, 7.969, 11.957], [0.296, 9.447, 7.625], [5.799, 5.492, 6.402], [2.636, 2.362, 14.792], [1.482, 9.737, 9.934], [0.873, 0.86, 22.31], [4.708, 9.614, 21.831], [6.431, 2.698, 15.765], [10.004, 0.864, 23.783], [7.307, 7.518, 17.368], [8.71, 2.61, 23.411], [0.872, 7.86, 22.309], [8.71, 9.609, 23.413], [1.656, 3.638, 14.694], [8.739, 6.445, 19.304], [6.026, 0.732, 20.233], [5.77, 9.648, 17.81], [4.753, 7.863, 23.789], [8.23, 3.403, 16.656], [7.565, 0.86, 23.839], [6.873, 6.282, 18.931], [1.985, 2.61, 22.027], [0.124, 6.199, 19.645], [2.143, 10.628, 17.268], [4.546, 10.611, 15.718], [10.005, 7.863, 23.784], [7.564, 4.361, 23.838], [3.457, 9.609, 23.414], [6.121, 7.86, 22.315], [6.828, 4.6, 17.64], [9.957, 6.116, 21.826], [3.143, 1.907, 18.154], [7.233, 2.611, 22.027], [1.774, 8.179, 16.213], [8.317, 1.376, 16.984], [4.001, 5.305, 19.919], [0.872, 4.36, 22.31], [4.866, 9.57, 19.618], [7.564, 7.86, 23.84], [4.753, 0.862, 23.788], [7.234, 6.111, 22.026], [4.852, 10.781, 12.691], [6.274, 2.616, 19.632], [7.235, 9.61, 22.027], [4.753, 4.362, 23.789], [3.457, 6.11, 23.415], [2.351, 6.094, 19.294], [8.189, 2.614, 19.346], [3.458, 2.609, 23.416], [8.055, 9.083, 13.948], [5.911, 7.792, 20.094], [9.958, 9.615, 21.827], [4.707, 6.115, 21.832], [3.162, 8.502, 18.838], [10.004, 4.362, 23.782], [2.312, 4.361, 23.838], [5.318, 1.934, 18.022], [7.227, 9.795, 15.68], [-0.302, 2.714, 19.515], [6.058, 4.617, 20.19], [6.122, 0.859, 22.316], [4.694, 6.127, 18.233], [-0.094, 9.476, 17.795], [0.08, 5.697, 15.306], [2.313, 0.86, 23.838], [1.358, 9.732, 19.154], [9.957, 2.615, 21.825], [1.986, 9.611, 22.023], [0.606, 0.935, 20.016], [8.709, 6.11, 23.412], [6.121, 4.361, 22.315], [4.706, 2.616, 21.831], [0.91, 4.435, 16.643], [5.668, 4.679, 13.818], [2.312, 7.86, 23.837], [6.341, 0.902, 16.589], [1.985, 6.111, 22.025], [9.753, 4.184, 17.91], [4.136, 8.115, 16.41], [1.217, 2.613, 17.907], [8.772, 5.388, 12.548], [1.88, 0.9, 14.912], [3.28, 10.936, 19.506], [5.913, 6.442, 15.463], [10.131, 4.237, 13.89], [7.047, 5.788, 13.912], [5.059, 4.46, 16.172], [2.857, 5.322, 16.603], [6.061, 8.274, 16.223], [7.827, 9.863, 12.098], [9.972, 7.739, 16.291], [2.944, 9.708, 15.635], [0.623, 4.315, 20.233], [8.234, 7.342, 14.785], [7.02, 7.128, 12.322], [5.88, 8.709, 14.069], [10.0, 2.915, 15.65], [3.691, 3.499, 19.28], [2.763, 6.997, 17.548], [0.766, 8.017, 20.165], [-0.077, 0.693, 16.316]]}, "notes_on_the_results": {"known_limit": "Where our DFT code holds a lanthanide's 4f shell in the core, it uses pslibrary's PAW files with an added f projector. That projector was set by agreement with VASP, so a repeat in VASP isn't wholly independent. "}, "run_times": ["melt and quench of 2 cells with the learned potential PET-MAD, 64 runs (168 atoms): 1,987 to 5,715 s each on 4 vCPUs (AMD EPYC, Intel Xeon).", "r²SCAN relaxation in our DFT code, 127 runs (168 atoms): 121 to 622 s each on 16 vCPUs (AMD EPYC, Intel Xeon).", "HSE06 single point in our DFT code, 4 runs (168 atoms): 424 to 1,151 s each on 16 vCPUs (AMD EPYC, Intel Xeon)."]}